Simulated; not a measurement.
{"formula": "SnGe2F6", "space_group": "C2/c", "property": "surface energy and band edges", "of": {"face": "(1 1 0)", "termination": "Ge, with F at 0.27 Å beneath it as cut"}, "method": {"name": "r²SCAN+rVV10 on a slab", "program": "dft"}, "notes": ["The cut breaks 4.2 Ge–F (1.83 Å) bonds per nm², for the two new faces together.", "The slab is bare and stoichiometric. A learned potential (PET-OMat) chose its cut and starting positions, from which r²SCAN+rVV10 relaxed it, with its middle held.", "The values leave out spin–orbit coupling.", "The remaining notes are on the crystal's structure and ground state.", "The gap of a halide in r²SCAN+rVV10 is typically 25 to 35% too narrow, by our tests."], "caution": "Some of these results are doubtful; see the notes after them.", "structure": {"cell": {"a": 10.652, "b": 9.67, "c": 7.577, "beta": 132.75}, "sites": [["Sn", "4e", 0, 0.1089, 0.25], ["Ge", "8f", 0.1555, 0.3749, 0.0901], ["F", "8f", 0.1058, 0.0701, 0.7139], ["F", "8f", 0.2062, 0.4032, 0.3788], ["F", "8f", 0.2293, 0.1965, 0.183]], "relaxed_in": "r²SCAN+rVV10", "starting_structure": "a calculated one from the Alexandria database", "slab": {"atoms": 36, "thickness_A": 12.2, "surface_cell": {"a": 7.19, "b": 7.37, "gamma": 62.7}}}, "values": {"surface_energy_J_per_m2": null, "ionisation_energy_eV": null, "electron_affinity_eV": null}, "ground_state": {"method": "r²SCAN+rVV10", "program": "dft", "energy_above_hull_meV_per_atom": 81, "magnetic_order": "none"}, "notes_on_the_results": {"notes": ["More than 3.5 Å below the face, neighbouring atoms move 0.6 Å against each other as the slab relaxes, so it may no longer be a piece of this crystal. So its figures are unreliable, and none is given as a value.", "The remaining notes are on the crystal's structure and ground state.", "Started from a learned potential's guess instead, DFT relaxes the crystal into another form, with space group C2/c and 17.38 Å³ per atom, which is 10 meV per atom lower, and which the energy above the hull doesn't count."], "on_the_method": {"known_error": "None applies, since it gives no value."}}, "run_times": {"this_property": ["The learned potential PET-OMat, first guess at the structure, which DFT may not use (18 atoms): 17 s on 4 vCPUs (AMD EPYC).", "The learned potential PET-OMat, screening and relaxations of candidate slabs, 3 runs (at most 128 atoms): from 2.9 min (1 face) to 12 min (13 faces) on 16 vCPUs, summing to 19 min.", "r²SCAN+rVV10 relaxation in a fixed cell, 7 runs (cell with vacuum): from 26 s (36 atoms, 9 k-points, 9 steps) to 2.5 min (108 atoms, 6 k-points, 11 steps) on 16 vCPUs, summing to 9.8 min.", "r²SCAN+rVV10 single point, 10 runs: from 12 s (36 atoms, 9 k-points, cell with vacuum) to 14 min (108 atoms, 40 k-points, cell with vacuum) on 16 vCPUs, summing to 18 min.", "r²SCAN+rVV10 single point, 3 runs (18 atoms): from 10 s (36 k-points) to 14 s (48 k-points) on 4 vCPUs (AMD EPYC), summing to 37 s.", "r²SCAN+rVV10 single point with band energies, 3 runs (cell with vacuum): from 36 s (54 atoms, 9 k-points, bands at 20 k-points) to 1.9 min (108 atoms, 6 k-points, bands at 17 k-points) on 16 vCPUs (AMD EPYC), summing to 3.2 min.", "r²SCAN+rVV10 single point with band energies (18 atoms, 3×3×3 k-mesh, bands at 1 k-point): 7 s on 4 vCPUs (AMD EPYC).", "HSE06 single point with band energies (18 atoms, 3×3×3 k-mesh, bands at 4 k-points): 22 s on 16 vCPUs (AMD EPYC).", "Together these used 13 vCPU-hours.", "These runs were for 5 cuts of its faces together."]}}